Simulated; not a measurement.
{"formula": "BaCdSbH", "space_group": "P4/nmm", "property": "refractive index and optical absorption", "method": {"name": "r²SCAN+rVV10 by independent particles, moved to HSE06's gap, without excitons, local fields, phonons or spin–orbit coupling", "program": "dft"}, "notes": ["The remaining notes are on the crystal's structure and ground state.", "With spin–orbit coupling a gap in r²SCAN+rVV10 is usually too narrow, so it needn't be nearer the real one than the gap without."], "caution": "Some of these results are doubtful; see the notes after them.", "values": {"refractive_index_at_589_nm": null, "onset_of_direct_absorption_at_1_per_μm_eV": null}, "structure": {"origin_choice": 2, "cell": {"a": 4.66, "c": 9.205}, "sites": [["Ba", "2c", 0.25, 0.25, 0.3601], ["Cd", "2a", 0.75, 0.25, 0], ["Sb", "2c", 0.25, 0.25, 0.8052], ["H", "2b", 0.75, 0.25, 0.5]], "relaxed_in": "r²SCAN+rVV10", "starting_structure": "a calculated one, made by putting other elements into a structure from the Materials Project or the Crystallography Open Database and relaxing it with the learned potential PET-OMat"}, "ground_state": {"method": "r²SCAN+rVV10", "program": "dft", "energy_above_hull_meV_per_atom": 45, "magnetic_order": "none"}, "notes_on_the_results": {"notes": ["The unshifted direct gap is under 0.15 eV. The dipoles grow as one over that gap, and a shift doesn't shrink them, so the absorption near the edge can be far too high. So none of the figures in these notes is given as a value.", "Optical spectrum by independent particles, in the DFT code with r²SCAN+rVV10, without excitons, local fields, phonons or spin–orbit coupling. Every transition is moved up by 0.27 eV, which makes the least direct gap 0.37 eV, as in HSE06. That is also its band gap.", "The transition across r²SCAN+rVV10's least direct gap, at Z, is forbidden or nearly so: its Kane energy 2|p|²/m is under 0.01 eV. The first one at that point whose mean Kane energy is 1 eV or more lies 1.82 eV higher.", "Averaged over polarisations, absorption reaches 1 per μm (10⁴ cm⁻¹) at 2.13 eV, which is 1.76 eV above the band gap of 0.37 eV, and 10 per μm at 2.43 eV. At 589 nm (2.10 eV) it is 0.64 per μm. Direct absorption that is under 1 per μm, but can still matter in a thick piece, begins at the least direct gap of 0.37 eV.", "The polarisations' onsets lie close together: their spread, from where one reaches 1 per μm to where all do, is 0.02 eV.", "Up to 7 eV, the mean ε₂, smoothed by 0.1 eV, has a peak of 23 at 3.2 eV.", "With the ions held, the mean permittivity is 10.27 in the static limit, for a long-wave index of 3.20 and a birefringence of 0.063. At 589 nm the mean refractive index is 4.05 (4.06 across c and 4.05 along c), with a birefringence of 0.009. That photon's energy lies above the direct gap, so the index there is the real part of a complex one, and can change fast with the wavelength. The mean index rises by 0.9301 from 656 to 486 nm, for an Abbe number of 3.3, which doesn't count, since the crystal absorbs at or near those wavelengths.", "Sunlight (AM1.5G) offers 67.3 mA/cm² above the band gap of 0.37 eV, of which a film 500 nm thick on a mirror, with no reflection at its front, absorbs 21.3. With only the radiative loss of a perfect absorber with that gap, the film's efficiency would be 2.0%.", "The shift exceeds the gap that it corrects, so the strength of the absorption near the edge is uncertain. If p, d or f levels of Sb form a band edge, spin–orbit coupling mixes them, which can brighten a weak or forbidden transition, though not one that parity forbids.", "The remaining notes are on the crystal's structure and ground state.", "The crystal lies 45 meV per atom above another structure of this formula, one from our own calculations in space group P3m1.", "In r²SCAN+rVV10, a gap as narrow as this crystal's is often half the real one, or less."], "on_the_method": {"known_error": "Our tests don't cover a spectrum that fails its checks."}}, "run_times": {"this_property": ["HSE06 single point (8 atoms, 64 k-points): 11 s on 16 vCPUs (AMD EPYC).", "HSE06 single point with band energies (8 atoms, 64 k-points, bands at 3 k-points): 16 s on 16 vCPUs (AMD EPYC).", "r²SCAN+rVV10 single point with independent-particle optics (8 atoms, 192 k-points, 48-point k-mesh for the optics, 93 bands, k·p interpolation between the k-points): 64 s on 4 vCPUs (Intel Xeon).", "r²SCAN+rVV10 single point with independent-particle optics (8 atoms, 192 k-points, 1 k-point for the optics, 21 empty bands): 22 s on 4 vCPUs (Intel Xeon).", "Together these used 13 vCPU-minutes."]}}